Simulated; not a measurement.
{"formula": "Fe4CoPt3", "space_group": "I4/mmm", "property": "relaxed structure and formation energy", "method": {"name": "r²SCAN", "program": "dft", "known_error": "On magnetic metals in our tests, it missed measured formation enthalpies by 0.08 eV per atom and volumes by 2% on average. Its competing phases and elements may have used any of our builds. Put on one zero, their energies agreed within 0.13 meV per atom in nine of ten, but about one magnetic run in fifty ended in another state."}, "notes": ["A learned potential took the relaxation's first steps, and DFT finished it. No distortion of lower symmetry was looked for, except any that an order of spins or orbitals brings, so the crystal may be unstable against one.", "The values with spin–orbit coupling rest on a further run, with no atom moved and the spins started along c. All the others leave it out.", "The hull is built from a list of measured and predicted phases of these elements, in the same method. Most of those were relaxed by a learned potential and then loosely by DFT, which in a few left the potential's cell as it was.", "In our tests the cohesive energies of 22 transition metals missed by 0.4 eV per atom on average, and a compound carries its elements' errors in proportion.", "The states at the Fermi level are averaged over about 0.1 eV.", "A label such as Pt1 counts that element's sites, in the structure's order.", "The formation energy is relative to ferromagnetic bcc Fe, ferromagnetic fcc Co (lower in r²SCAN than its usual form) and fcc Pt.", "Our list of phases has no other structure of this formula, so none was compared.", "r²SCAN puts the magnetic metals Cr, Fe and Co too low in energy beside many of their compounds, so one that has been made can seem unstable, most of all where that element is among its competing phases. In our tests, the formation energies of CoSb, Co₂P, Zr₂Co, HfCo₂, FeGe, FeSi and Cr₃Si lay about 0.1 to 0.2 eV per atom above measured ones, but those of Pt's alloys with Cr or Fe (CrPt₃, FePt, FePt₃ and Fe₃Pt) lay about as far below.", "r²SCAN can give a metal moments that are too large, or that the real one lacks, and can choose the wrong order."], "structure": {"cell": {"a": 3.876, "c": 14.251}, "sites": [["Fe", "8g", 0, 0.5, 0.1202], ["Co", "2a", 0, 0, 0], ["Pt", "2b", 0, 0, 0.5], ["Pt", "4e", 0, 0, 0.2497]], "relaxed_in": "r²SCAN", "before_relaxation": {"source": "a calculated one from the Alexandria database", "space_group": "I4/mmm", "cell": {"a": 3.833, "c": 14.653}, "sites": [["Fe", "8g", 0, 0.5, 0.1207], ["Co", "2a", 0, 0, 0], ["Pt", "2b", 0, 0, 0.5], ["Pt", "4e", 0, 0, 0.2501]]}}, "values": {"formation_energy_eV_per_atom": -0.254, "energy_above_hull_meV_per_atom": 56, "cohesive_energy_eV_per_atom": 5.31, "band_gap_eV": 0.0, "states_at_fermi_level_per_eV_per_atom": 0.85, "unenhanced_sommerfeld_coefficient_mJ_per_K2_per_mol_of_atoms": 2.0, "density_g_per_cm3": 13.46, "volume_Å3_per_atom": 13.38, "magnetic_order": "ferromagnetic", "kind_of_order_is_decided_in_this_method": true, "net_moment_μB_per_formula_unit": 15.42, "formation_energy_with_spin_orbit_eV_per_atom": -0.246, "band_gap_with_spin_orbit_eV": 0.0, "states_at_fermi_level_with_spin_orbit_per_eV_per_atom": 0.86, "dimensions_of_bonding": 3, "is_polar": false, "nearest_neighbours_Å": {"Fe–Co": 2.59, "Fe–Pt": 2.59}, "neighbours": {"Fe": "2 Co at 2.59 Å, 6 Pt (2 at 2.59 and 4 at 2.68 Å) and 4 Fe at 2.74 Å [cuboctahedron]", "Co": "8 Fe at 2.59 Å and 4 Pt at 2.74 Å [cuboctahedron]", "Pt1": "8 Fe at 2.59 Å and 4 Co at 2.74 Å [cuboctahedron]", "Pt2": "8 Fe at 2.68 Å and 4 Pt at 2.74 Å [cuboctahedron]"}, "shortest_distances_of_other_pairs_Å": {"Co–Co": 3.88}, "lowest_mixture_of_other_formulas": [{"formula": "FePt", "space_group": "P4/mmm", "share_of_atoms": 0.75, "formation_energy_eV_per_atom": -0.341, "structure_is_from": "the Materials Project"}, {"formula": "FeCo", "space_group": "Pm-3m", "share_of_atoms": 0.25, "formation_energy_eV_per_atom": -0.219, "structure_is_from": "the Materials Project"}], "energy_above_that_mixture_meV_per_atom": 56}, "run_times": {"relaxation_and_ground_state": ["The learned potential PET-OMat, first guess at the structure, which DFT may not use (8 atoms): 7 s on 4 vCPUs (AMD EPYC).", "r²SCAN single point, 15 runs: from 9 s (8 atoms, 400 k-points, light settings) to 54 s (16 atoms, 196 k-points, spin-polarised, light settings) on 4 vCPUs (AMD EPYC), summing to 5.2 min.", "r²SCAN single point, 6 runs (spin-polarised): from 19 s (16 atoms, 200 k-points, light settings) to 36 s (32 atoms, 144 k-points, light settings) on 16 vCPUs (AMD EPYC), summing to 2.4 min.", "r²SCAN relaxation, 3 runs (spin-polarised): from 11 s (8 atoms, 400 k-points, 2 steps) to 17 s (16 atoms, 196 k-points, 6 steps) on 16 vCPUs (AMD EPYC), summing to 43 s.", "r²SCAN single point with band energies (8 atoms, 800 k-points, bands at 184 k-points, spin-polarised): 19 s on 16 vCPUs (AMD EPYC).", "r²SCAN single point with density of states (8 atoms, 243 k-points, 1,944-point k-mesh for the density of states, spin-polarised): 12 s on 16 vCPUs (AMD EPYC).", "r²SCAN+SOC single point with density of states (8 atoms, 243 k-points, 1,944-point k-mesh for the density of states): 32 s on 16 vCPUs (AMD EPYC).", "Together these used 88 vCPU-minutes."]}}